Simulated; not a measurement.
{"material": "amorphous Hf₀.₆Y₀.₄O₁.₈ on GaN", "family": "amorphous insulators on GaN and silicon carbide", "design": {"channel": "GaN", "host": "Hf", "guest": "Y", "share": 0.4, "nitrogen": 0}, "what": "one cell of amorphous Hf₀.₆Y₀.₄O₁.₈", "formula": "Hf21Y14O63", "method": "Quenched from the melt with the learned potential PET-MAD, which also gave the vibrations, and relaxed with its cell in r²SCAN (our DFT code). The gap with vibrations is from one snapshot, so its difference from the gap at rest is noisy. A gap is at Γ. It passes over one filled level for every 20 anions, and up to as many empty ones that are spread over fewer than ten atoms. The optical permittivity is from r²SCAN in VASP.", "check_against_measurements": {"summary": "Barriers for holes were compared with 18 photoemission values from three groups, mostly of simple oxides on GaN. A change of insulator within one group's values was 0.63 eV off, against 1.03 eV for predicting no change, but among the metal oxides alone it was hardly better than predicting no change. Barriers for electrons failed the same check (1.6 eV off, no better than no change), and oxynitrides, the interface's own dipole and the other properties are unchecked.", "properties": {"barrier for holes": {"bar": "missed, with an error in a change of 0.63 eV, where 0.5 was allowed and predicting no change gives 1.03", "least_change_taken_as_resolved": "0.65 eV"}}, "failed": {"barrier for electrons": "an error in a change of 1.63 eV, against a bar of 0.50 and 1.60 for predicting no change"}}, "known_limit": "Against 12 measured cases on GaN and SiC, ten of this method's conduction edges were within about 0.8 eV, as often high as low. MgO's was about 3 eV too low, and that of an oxide of Al and Ti 1.5 eV too high. So a change in the barrier for electrons between insulators was no better than predicting none.", "caveats": ["By our own rule, a cell is partly crystallised if its cations' strongest Bragg peak is over half a perfect crystal's. Glassy ones have 0.15 to 0.4 of it, and some lie between.", "The hybrid's gaps of these glasses can miss those of real films by about 2 eV either way. Silica's is 9.9 eV against a measured 8.9 (Afanas'ev and Stesmans, 2000), and MgO's barriers on GaN are 2.3 eV for holes and 0.1 for electrons, against a measured 1.2 and 2.8 (Supardan and colleagues, 2019)."], "quench_ps": 13.8, "partly_crystallised": false, "density_g_cm3": 7.684, "optical_permittivity_zz": 4.083, "gap_ev": {"r2scan": 4.6, "hse06": 5.668, "dielectric_dependent_pbe0": 6.374, "dielectric_dependent_pbe0_with_vibrations": 6.262}, "cations": {"Hf": {"anions_around": 6.286, "median_bond_angstrom": 2.109}, "Y": {"anions_around": 7.143, "median_bond_angstrom": 2.308}}, "largest_force_left_ev_angstrom": 0.032, "structure_from_learned_potential": {"lattice_angstrom": [[10.925, 0.0, 0.0], [0.0, 10.925, 0.0], [0.0, 0.0, 10.925]], "sites_fractional": [["Hf", 0.0893, 0.766, 0.4494], ["Hf", 0.638, 0.092, 0.2737], ["Hf", 0.8932, 0.6517, 0.977], ["Y", 0.4482, 0.1308, 0.5354], ["Y", 0.6485, 0.8749, 0.5038], ["O", 0.3207, 0.9892, 0.2058], ["O", 0.4909, 0.7551, 0.4455], ["Hf", 0.6302, 0.6357, 0.8672], ["O", 0.6642, 0.4711, 0.53], ["O", 0.1788, 0.4807, 0.555], ["O", 0.6092, 0.937, 0.1498], ["O", 0.7198, 0.6951, 0.4967], ["O", 0.5414, 0.7326, 0.7385], ["Hf", 0.3649, 0.8847, 0.3539], ["O", 0.1164, 0.9005, 0.0128], ["O", 0.9488, 0.7201, 0.3438], ["O", 0.7512, 0.977, 0.3676], ["O", 0.9501, 0.4515, 0.7138], ["Y", 0.119, 0.5561, 0.7316], ["O", 0.4584, 0.9181, 0.625], ["Y", 0.1003, 0.4313, 0.0961], ["O", 0.2601, 0.7944, 0.5145], ["Hf", 0.862, 0.5705, 0.2811], ["O", 0.0781, 0.1918, 0.4458], ["Y", 0.177, 0.1001, 0.2886], ["O", 0.8001, 0.2113, 0.3063], ["Y", 0.0896, 0.3878, 0.3995], ["Hf", 0.7392, 0.976, 0.0103], ["O", 0.481, 0.2079, 0.1843], ["O", 0.0046, 0.7039, 0.6054], ["O", 0.3067, 0.4321, 0.7688], ["O", 0.894, 0.4628, 0.9792], ["O", 0.3436, 0.311, 0.424], ["O", 0.2041, 0.7603, 0.2837], ["O", 0.7131, 0.446, 0.2879], ["Y", 0.8103, 0.3121, 0.1317], ["Hf", 0.5858, 0.5901, 0.4057], ["O", 0.5975, 0.0622, 0.9161], ["O", 0.5874, 0.1094, 0.6945], ["O", 0.4859, 0.6528, 0.9971], ["Hf", 0.0427, 0.0768, 0.9872], ["O", 0.2455, 0.6571, 0.0162], ["O", 0.0601, 0.9342, 0.3951], ["O", 0.4147, 0.2348, 0.896], ["Hf", 0.5658, 0.2706, 0.8019], ["Hf", 0.3681, 0.536, 0.9186], ["Y", 0.8289, 0.5733, 0.6048], ["Hf", 0.2197, 0.8179, 0.8882], ["O", 0.5458, 0.4685, 0.8521], ["O", 0.944, 0.0007, 0.6103], ["Hf", 0.3094, 0.6304, 0.1921], ["O", 0.8242, 0.2194, 0.5538], ["O", 0.6382, 0.8275, 0.9356], ["O", 0.4973, 0.3138, 0.6428], ["O", 0.0528, 0.1878, 0.7964], ["O", 0.9092, 0.4849, 0.4423], ["Y", 0.0208, 0.8387, 0.1827], ["Y", 0.4096, 0.0715, 0.0356], ["O", 0.1376, 0.9119, 0.7532], ["O", 0.9708, 0.2465, 0.0244], ["O", 0.3325, 0.4436, 0.0721], ["O", 0.7171, 0.6201, 0.0327], ["O", 0.9563, 0.4096, 0.2301], ["O", 0.7323, 0.1294, 0.1075], ["Hf", 0.3498, 0.4079, 0.5824], ["Y", 0.9372, 0.8444, 0.7424], ["Hf", 0.7298, 0.3256, 0.4399], ["O", 0.985, 0.6269, 0.133], ["O", 0.2844, 0.0317, 0.4539], ["O", 0.1965, 0.5096, 0.2695], ["O", 0.8016, 0.6621, 0.7978], ["O", 0.7245, 0.9109, 0.6985], ["O", 0.203, 0.2816, 0.2145], ["O", 0.7587, 0.2735, 0.8285], ["O", 0.4379, 0.7643, 0.2141], ["O", 0.1229, 0.4052, 0.8927], ["O", 0.2751, 0.2025, 0.6625], ["Hf", 0.5511, 0.9287, 0.7883], ["Hf", 0.5985, 0.7514, 0.1229], ["Hf", 0.9377, 0.3356, 0.8511], ["Y", 0.9094, 0.0808, 0.4206], ["O", 0.3808, 0.9156, 0.8922], ["O", 0.8539, 0.8281, 0.061], ["O", 0.0153, 0.0464, 0.1712], ["O", 0.5887, 0.2168, 0.4133], ["O", 0.4368, 0.5619, 0.5496], ["O", 0.687, 0.6782, 0.2651], ["Hf", 0.2352, 0.2594, 0.8329], ["Hf", 0.3756, 0.3476, 0.2417], ["O", 0.5143, 0.9923, 0.3851], ["Hf", 0.3991, 0.7324, 0.6171], ["O", 0.2934, 0.6751, 0.7731], ["Y", 0.7971, 0.1033, 0.7119], ["Y", 0.1427, 0.0593, 0.606], ["O", 0.217, 0.137, 0.9755], ["O", 0.8859, 0.0132, 0.8899], ["O", 0.039, 0.7041, 0.865], ["O", 0.4496, 0.5203, 0.2807]]}, "structure_after_r2scan": {"lattice_angstrom": [[10.907, 0.193, 0.047], [0.193, 10.876, 0.09], [0.047, 0.09, 10.936]], "sites_fractional": [["Hf", 0.0941, 0.7595, 0.4506], ["Hf", 0.6346, 0.0958, 0.2717], ["Hf", 0.8914, 0.6528, 0.9799], ["Y", 0.4429, 0.1333, 0.5344], ["Y", 0.6511, 0.8745, 0.5009], ["O", 0.3195, 0.9874, 0.2027], ["O", 0.492, 0.7596, 0.4469], ["Hf", 0.6302, 0.6344, 0.8678], ["O", 0.6642, 0.4724, 0.5335], ["O", 0.1779, 0.4948, 0.5521], ["O", 0.6008, 0.9439, 0.1442], ["O", 0.7242, 0.6923, 0.4889], ["O", 0.5455, 0.7353, 0.7359], ["Hf", 0.3665, 0.8866, 0.3536], ["O", 0.1167, 0.8954, 0.0167], ["O", 0.9538, 0.7167, 0.3459], ["O", 0.7517, 0.9782, 0.3663], ["O", 0.9557, 0.4482, 0.7134], ["Y", 0.1176, 0.5575, 0.7357], ["O", 0.4565, 0.9236, 0.6248], ["Y", 0.1014, 0.4336, 0.0974], ["O", 0.2573, 0.8052, 0.5221], ["Hf", 0.8639, 0.5723, 0.286], ["O", 0.0747, 0.1894, 0.4425], ["Y", 0.171, 0.0991, 0.2818], ["O", 0.7946, 0.2123, 0.3057], ["Y", 0.0957, 0.3863, 0.4024], ["Hf", 0.7375, 0.9799, 0.0098], ["O", 0.4786, 0.2052, 0.1843], ["O", 0.0049, 0.7033, 0.6076], ["O", 0.3025, 0.4329, 0.767], ["O", 0.8952, 0.4628, 0.9821], ["O", 0.335, 0.3164, 0.4282], ["O", 0.209, 0.7553, 0.2888], ["O", 0.7134, 0.4528, 0.2944], ["Y", 0.8129, 0.3146, 0.1337], ["Hf", 0.5873, 0.592, 0.4041], ["O", 0.5992, 0.0678, 0.9096], ["O", 0.5882, 0.1095, 0.6898], ["O", 0.4845, 0.6532, 0.9952], ["Hf", 0.043, 0.0727, 0.9819], ["O", 0.2459, 0.6546, 0.0164], ["O", 0.0596, 0.9289, 0.3913], ["O", 0.4127, 0.2376, 0.8968], ["Hf", 0.5649, 0.2673, 0.8009], ["Hf", 0.3718, 0.5316, 0.918], ["Y", 0.8298, 0.5703, 0.6055], ["Hf", 0.2261, 0.8179, 0.8923], ["O", 0.5468, 0.4672, 0.8513], ["O", 0.9479, 0.9995, 0.6094], ["Hf", 0.3143, 0.6294, 0.1911], ["O", 0.8196, 0.2163, 0.5519], ["O", 0.6391, 0.8295, 0.9337], ["O", 0.4939, 0.315, 0.6426], ["O", 0.0508, 0.1852, 0.8004], ["O", 0.9132, 0.4846, 0.4445], ["Y", 0.0178, 0.8374, 0.1857], ["Y", 0.4119, 0.0699, 0.0375], ["O", 0.1375, 0.9122, 0.7602], ["O", 0.9683, 0.2419, 0.025], ["O", 0.3407, 0.4424, 0.0742], ["O", 0.7153, 0.6185, 0.0329], ["O", 0.9581, 0.4071, 0.2332], ["O", 0.7317, 0.1326, 0.1061], ["Hf", 0.3494, 0.4176, 0.5817], ["Y", 0.938, 0.842, 0.7427], ["Hf", 0.7221, 0.3239, 0.4405], ["O", 0.9848, 0.6246, 0.1345], ["O", 0.2833, 0.0352, 0.447], ["O", 0.2024, 0.5065, 0.2673], ["O", 0.8019, 0.6579, 0.7996], ["O", 0.7279, 0.9092, 0.6947], ["O", 0.2047, 0.2812, 0.2138], ["O", 0.7583, 0.2749, 0.8252], ["O", 0.4393, 0.7628, 0.2137], ["O", 0.1217, 0.4004, 0.8956], ["O", 0.2731, 0.1951, 0.6638], ["Hf", 0.553, 0.9313, 0.7848], ["Hf", 0.5978, 0.7548, 0.1191], ["Hf", 0.9364, 0.3351, 0.8533], ["Y", 0.909, 0.0789, 0.4191], ["O", 0.3835, 0.9158, 0.8928], ["O", 0.8479, 0.8268, 0.0659], ["O", 0.0115, 0.044, 0.1688], ["O", 0.5805, 0.2224, 0.4097], ["O", 0.4373, 0.5677, 0.5497], ["O", 0.687, 0.6836, 0.2626], ["Hf", 0.2344, 0.2554, 0.8323], ["Hf", 0.3736, 0.348, 0.245], ["O", 0.5135, 0.9945, 0.3828], ["Hf", 0.4, 0.7378, 0.6199], ["O", 0.2968, 0.6754, 0.7745], ["Y", 0.7985, 0.102, 0.7114], ["Y", 0.1459, 0.0523, 0.6031], ["O", 0.2172, 0.1314, 0.975], ["O", 0.8855, 0.0093, 0.8889], ["O", 0.037, 0.7019, 0.8685], ["O", 0.4521, 0.5172, 0.2843]]}, "run_times": ["r²SCAN and HSE06 on the channel's crystal in our DFT code (4 atoms): 11 s on 16 vCPUs (Intel Xeon).", "melt, quench and vibrations of the glass with PET-MAD, 6 runs (98 atoms): 840 to 2,574 s each on 4 vCPUs (AMD EPYC, Intel Xeon).", "r²SCAN relaxation of the glass in our DFT code, 6 runs (98 atoms): 110 to 1,325 s each on 16 vCPUs (AMD EPYC, Intel Xeon).", "levels of the glass in our DFT code, once with HSE06 and twice with dielectric-dependent PBE0, 6 runs (98 atoms): 412 to 1,794 s each on 16 vCPUs (AMD EPYC, Intel Xeon).", "melt and quench of the insulator on the channel with PET-MAD, 10 runs (275 atoms): 1,444 to 4,737 s each on 16 vCPUs (AMD EPYC).", "r²SCAN relaxation of the stack in our DFT code, 10 runs (365 atoms): 438 to 1,143 s each on 16 vCPUs (AMD EPYC, Intel Xeon)."]}